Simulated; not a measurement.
{"formula": "Cs2Cd3Te4", "space_group": "Ibam", "property": "relaxed structure and ground state", "method": {"name": "PBE", "program": "dft", "in_general": "The crystal is relaxed with density functional theory in a plane-wave PAW code, using PBE, a GGA functional, with spin. DFT starts from a learned potential's guess (PET-MAD or PET-OMat) where that lies near the starting structure, and from the starting structure too where the guess goes far. A few collinear magnetic orders are tried wherever a moment survives, and the relaxation keeps the starting symmetry unless such an order lowers it. All this is at 0 K, for perfectly ordered crystals, without zero-point energy, spin–orbit coupling, a Hubbard U or long-range dispersion forces.", "caveats": ["Spin–orbit coupling, which is left out, may narrow this gap. In our tests on 257 tellurides, pooled over methods from PBE and r²SCAN to hybrids and G₀W₀, it took 0.2 eV off the gap in the median, and up to 0.6."]}, "values": {"volume_Å3_per_atom": 40.67, "density_g_per_cm3": 5.05, "formation_energy_eV_per_atom": -0.734, "band_gap_eV": 1.57, "least_direct_gap_eV": 1.57, "magnetic_order": "none"}, "structure": {"cell": {"a": 6.899, "b": 13.423, "c": 15.808}, "sites": [["Cs", "8j", 0.2316, 0.377, 0], ["Cd", "4a", 0, 0, 0.25], ["Cd", "8g", 0, 0.2734, 0.25], ["Te", "16k", 0.2226, 0.868, 0.3568]], "relaxed_in": "PBE", "starting_structure": "a measured one from the Crystallography Open Database", "before_relaxation": {"space_group": "Ibam", "cell": {"a": 6.667, "b": 13.01, "c": 15.39}, "sites": [["Cs", "8j", 0.2312, 0.378, 0], ["Cd", "4a", 0, 0, 0.25], ["Cd", "8g", 0, 0.2719, 0.25], ["Te", "16k", 0.2264, 0.8697, 0.3593]]}}, "measured": ["Measured at an unlisted temperature: a = 6.667 Å, b = 13.010 Å and c = 15.390 Å (Narducci and Ibers, Journal of Alloys and Compounds 306, 170, 2000; COD 1521662). The relaxed volume is 9.7% larger. In the measured cell, the relaxed fractional coordinates put every atom within 0.06 Å of its measured place."], "notes_on_the_results": {"notes": ["Relaxed Cs₂Cd₃Te₄: space group Ibam, 18 atoms in the primitive cell, 40.67 Å³ per atom, 5.05 g/cm³", "Neighbours: Cs has 8 Te at 3.99 to 4.18 Å [CsTe₈ cube]. Cd1 has 4 Te at 2.89 Å [CdTe₄ tetrahedron, angles 104 to 116°]. Cd2 has 4 Te (2 at 2.85 and 2 at 2.97 Å) and 2 Cd at 3.51 Å [CdTe₄ tetrahedron, angles 101 to 127°]. Te has 3 Cd (1 at 2.85, 1 at 2.89 and 1 at 2.97 Å) and 4 Cs at 3.99 to 4.18 Å.", "Formation energy: −0.734 eV per atom, from bcc Cs (space group Im-3m), hcp Cd (space group P6_3/mmc) and trigonal Te (space group P3_121).", "Magnetism: no moments survive from a start with parallel spins.", "Band gap (PBE): 1.57 eV, direct, at Γ. Spin–orbit coupling, which is left out, may narrow this gap. In our tests on 257 tellurides, pooled over methods from PBE and r²SCAN to hybrids and G₀W₀, it took 0.2 eV off the gap in the median, and up to 0.6."]}, "run_times": {"this_calculation": ["PBE single point (18 atoms, 24 k-points, spin-polarised): 97 s on 4 vCPUs (Intel Xeon).", "PBE relaxation (18 atoms, 24 k-points, 6 steps): 48 s on 4 vCPUs (Intel Xeon).", "PBE relaxation (18 atoms, 72 k-points, 2 steps): 8 s on 16 vCPUs (AMD EPYC).", "PBE single point with band energies (18 atoms, 24 k-points, bands at 48 k-points): 31 s on 16 vCPUs (Intel Xeon).", "PBE single point with band energies (18 atoms, 24 k-points, bands at 4 k-points): 32 s on 4 vCPUs (Intel Xeon).", "Together these used 22 vCPU-minutes."]}}